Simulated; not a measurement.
{"formula": "Y2Co2B2C", "space_group": "C2/m", "property": "relaxed structure and formation energy", "method": {"name": "r²SCAN", "program": "dft", "known_error": "On alloys and other crystals with few anions or none in our tests, it missed measured formation enthalpies by 0.05 eV per atom and volumes by 1.5% on average. Its competing phases and elements may have used any of our builds. Put on one zero, their energies agreed within 0.13 meV per atom in nine of ten, but about one magnetic run in fifty ended in another state."}, "notes": ["A learned potential took the relaxation's first steps, and DFT finished it. No distortion of lower symmetry was looked for, except any that an order of spins or orbitals brings, so the crystal may be unstable against one.", "The hull is built from a list of measured and predicted phases of these elements, in the same method. Most of those were relaxed by a learned potential and then loosely by DFT, which in a few left the potential's cell as it was.", "In our tests the cohesive energies of 22 transition metals missed by 0.4 eV per atom on average, and a compound carries its elements' errors in proportion.", "The states at the Fermi level are averaged over about 0.1 eV.", "Our list of phases has no other structure of this formula, so none was compared.", "r²SCAN puts the magnetic metals Cr, Fe and Co too low in energy beside many of their compounds, so one that has been made can seem unstable, most of all where that element is among its competing phases. In our tests, the formation energies of CoSb, Co₂P, Zr₂Co, HfCo₂, FeGe, FeSi and Cr₃Si lay about 0.1 to 0.2 eV per atom above measured ones, but those of Pt's alloys with Cr or Fe (CrPt₃, FePt, FePt₃ and Fe₃Pt) lay about as far below."], "structure": {"cell": {"a": 10.093, "b": 3.541, "c": 6.314, "beta": 125.78}, "sites": [["Y", "4i", 0.438, 0, 0.6824], ["Co", "4i", 0.2033, 0, 0.0897], ["B", "4i", 0.1923, 0, 0.7597], ["C", "2a", 0, 0, 0]], "relaxed_in": "r²SCAN", "before_relaxation": {"source": "a calculated one from the Alexandria database", "space_group": "C2/m", "cell": {"a": 10.158, "b": 3.551, "c": 6.342, "beta": 125.85}, "sites": [["Y", "4i", 0.4373, 0, 0.6818], ["Co", "4i", 0.204, 0, 0.0905], ["B", "4i", 0.1902, 0, 0.7562], ["C", "2a", 0, 0, 0]]}}, "values": {"formation_energy_eV_per_atom": -0.442, "energy_above_hull_meV_per_atom": 76, "cohesive_energy_eV_per_atom": 5.83, "band_gap_eV": 0.0, "states_at_fermi_level_per_eV_per_atom": 0.4, "unenhanced_sommerfeld_coefficient_mJ_per_K2_per_mol_of_atoms": 0.94, "density_g_per_cm3": 5.97, "volume_Å3_per_atom": 13.08, "magnetic_order": "none", "dimensions_of_bonding": 3, "is_polar": false, "nearest_neighbours_Å": {"Co–C": 1.78, "Co–B": 1.99, "Y–C": 2.47}, "neighbours": {"Y": "2 C at 2.47 Å (92° apart), 5 B (1 at 2.79, 2 at 2.89 and 2 at 2.91 Å), 6 Co at 2.98 to 3.10 Å and 6 Y at 3.20 to 3.55 Å [1 more B at 3.31 Å]", "Co": "1 C at 1.78 Å, 3 B (2 at 1.99 and 1 at 2.02 Å), 2 Co at 2.56 Å and 6 Y at 2.98 to 3.10 Å [CoCB₃ tetrahedron, angles 101 to 125°]", "B": "3 Co (2 at 1.99 and 1 at 2.02 Å) and 5 Y (1 at 2.79, 2 at 2.89 and 2 at 2.91 Å)", "C": "2 Co at 1.78 Å (180° apart) and 4 Y at 2.47 Å"}, "lowest_mixture_of_other_formulas": [{"formula": "YCo2B2", "space_group": "I4/mmm", "share_of_atoms": 0.635, "formation_energy_eV_per_atom": -0.526, "structure_is_from": "the Materials Project"}, {"formula": "Y3BC3", "space_group": "Cmcm", "share_of_atoms": 0.222, "formation_energy_eV_per_atom": -0.583, "structure_is_by_analogy": true}, {"formula": "YCoC", "space_group": "P4_2/mmc", "share_of_atoms": 0.095, "formation_energy_eV_per_atom": -0.37, "structure_is_from": "the Materials Project"}, {"formula": "Y2C", "space_group": "R-3m", "share_of_atoms": 0.048, "formation_energy_eV_per_atom": -0.418, "structure_is_from": "the Materials Project"}], "energy_above_that_mixture_meV_per_atom": 76}, "notes_on_the_results": {"notes": ["The formation energy is relative to hcp Y (ferromagnetic in r²SCAN, unlike the real metal; the moments lower that metal by about 40 meV per Y atom), ferromagnetic fcc Co (lower in r²SCAN than its usual form), α-rhombohedral B and graphite.", "No lower state came from starting with parallel or opposed spins."]}, "run_times": {"relaxation_and_ground_state": ["The learned potential PET-OMat, first guess at the structure, which DFT may not use (7 atoms): 13 s on 4 vCPUs (AMD EPYC).", "r²SCAN single point, 6 runs (7 atoms): from 7 s (108 k-points, spin-polarised) to 18 s (360 k-points, spin-polarised, light settings) on 4 vCPUs (AMD EPYC), summing to 66 s.", "r²SCAN single point, 5 runs: from 6 s (7 atoms, 1,080 k-points) to 13 s (14 atoms, 180 k-points, spin-polarised, light settings) on 16 vCPUs, summing to 46 s.", "r²SCAN relaxation (7 atoms, 432 k-points, 6 steps): 10 s on 16 vCPUs (AMD EPYC).", "r²SCAN single point with band energies (7 atoms, 480 k-points, bands at 637 k-points): 9 s on 16 vCPUs (AMD EPYC).", "Together these used 23 vCPU-minutes."]}}